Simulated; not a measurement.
{"formula": "PbSe", "space_group": "Pm-3m", "property": "surface energy and work function", "of": {"face": "(1 0 0)", "termination": "half a plane of Pb, with Se at 1.87 Å beneath it as cut"}, "method": {"name": "r²SCAN+rVV10 on a slab", "program": "dft"}, "notes": ["The cut leaves half of one plane on each side, and a face that ends in a whole plane can have very different values.", "The cut breaks 28.6 Pb–Se (3.24 Å) bonds per nm², besides 21.5 Pb–Pb (3.74 Å) contacts, for the two new faces together.", "The slab is bare and stoichiometric. A learned potential (PET-OMat) chose its cut and starting positions, from which r²SCAN+rVV10 relaxed it, with its middle held.", "The values leave out spin–orbit coupling."], "caution": "Some of these results are doubtful; see the notes after them.", "structure": {"cell": {"a": 3.739}, "sites": [["Pb", "1a", 0, 0, 0], ["Se", "1b", 0.5, 0.5, 0.5]], "relaxed_in": "r²SCAN+rVV10", "starting_structure": "a calculated one from the Materials Project", "slab": {"atoms": 16, "thickness_A": 15.0, "surface_cell": {"a": 5.29, "b": 5.29, "gamma": 90.0}}}, "values": {"surface_energy_J_per_m2": null, "work_function_eV": null}, "ground_state": {"method": "r²SCAN+rVV10", "program": "dft", "energy_above_hull_meV_per_atom": 238, "magnetic_order": "none"}, "notes_on_the_results": {"notes": ["More than 3.5 Å below the face, neighbouring atoms move 0.8 Å against each other as the slab relaxes, so it may no longer be a piece of this crystal. So its figures are unreliable, and none is given as a value.", "The remaining notes are on the crystal's structure and ground state.", "The crystal lies 238 meV per atom above another structure of this formula, a measured one (COD 9011360) in space group Fm-3m.", "Spin–orbit coupling takes the ground state's density of states at the Fermi level from 0.31 to 0.41 per eV per atom."], "on_the_method": {"known_error": "None applies, since it gives no value."}}, "run_times": {"this_property": ["The learned potential PET-OMat, first guess at the structure, which DFT may not use (2 atoms): 11 s on 4 vCPUs (AMD EPYC).", "The learned potential PET-OMat, screening and relaxations of candidate slabs, 3 runs (at most 112 atoms): from 26 s (1 face) to 1.9 min (7 faces) on 16 vCPUs (AMD EPYC), summing to 3.0 min.", "r²SCAN+rVV10 relaxation in a fixed cell, 4 runs (cell with vacuum): from 14 s (16 atoms, 49 k-points, 4 steps) to 34 s (20 atoms, 42 k-points, 6 steps) on 16 vCPUs (AMD EPYC), summing to 82 s.", "r²SCAN+rVV10 single point, 4 runs (cell with vacuum): from 13 s (16 atoms, 121 k-points) to 21 s (20 atoms, 99 k-points) on 16 vCPUs (AMD EPYC), summing to 62 s.", "r²SCAN+rVV10 single point, 3 runs: from 17 s (4 atoms, 2,178 k-points) to 49 s (2 atoms, 4,257 k-points) on 4 vCPUs (AMD EPYC), summing to 97 s.", "r²SCAN+rVV10 single point with band energies (20 atoms, 99 k-points, bands at 22 k-points, cell with vacuum): 44 s on 16 vCPUs (AMD EPYC).", "Together these used 1.8 vCPU-hours.", "These runs were for 4 cuts of its faces together."]}}